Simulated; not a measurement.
{"formula": "NbFeIrGa", "space_group": "F-43m", "property": "magnetocrystalline anisotropy and orbital moments", "method": {"name": "r²SCAN with spin–orbit coupling, in the projected form, by second variation, summed by tetrahedra", "program": "dft", "known_error": "On 20 ferromagnetic metals in our tests, given their measured structures and orders, it had the measured easy direction for 16 and the anisotropy constant within a factor of two for 10, but another order can reverse its sign. r²SCAN has no unique form for spins that can tilt. On 60 random magnets with small cells, in the DFT code but with smearing, older PAW data and coarser k-meshes, the spin–orbit part in its multicollinear form, which we trust less, differed from the projected form's by a median of 21%, and had the other sign for 6. In the projected form, second variation came within 10% of self-consistent runs for 56 of the 58 of those that had both."}, "notes": ["With so heavy an element, second variation can be a third off a self-consistent result.", "The anisotropy is for 0 K, and includes the dipolar energy. We haven't tested the orbital moments against measurements.", "The remaining notes are on the crystal's structure and ground state.", "r²SCAN puts the magnetic metals Cr, Fe and Co too low in energy beside many of their compounds, so one that has been made can seem unstable, most of all where that element is among its competing phases.", "r²SCAN can give a metal moments that are too large, or that the real one lacks, and can choose the wrong order."], "caution": "The crystal's structure or ground state is in some doubt; see the notes after the results.", "structure": {"cell": {"a": 6.139}, "sites": [["Nb", "4a", 0, 0, 0], ["Fe", "4c", 0.25, 0.25, 0.25], ["Ir", "4d", 0.75, 0.75, 0.75], ["Ga", "4b", 0.5, 0.5, 0.5]], "relaxed_in": "r²SCAN", "starting_structure": "a calculated one from the Open Quantum Materials Database"}, "values": {"anisotropy_constant_MJ_per_m3": -3.39, "anisotropy_energy_meV_per_magnetic_atom": -1.2, "easy_plane_at_right_angles_to": "c", "direction_is_clear_of_the_k_point_error": true, "orbital_moments_μB": {"spins along c": {"Fe": 0.043, "Ir": 0.026}, "spins along a": {"Fe": 0.032, "Ir": 0.006}}}, "ground_state": {"method": "r²SCAN", "program": "dft", "energy_above_hull_meV_per_atom": 72, "magnetic_order": "antiferromagnetic"}, "notes_on_the_results": {"notes": ["In the calculated order, spins are opposed in 2/3 of the Fe–Fe pairs at 4.34 Å and in none at 6.14 Å. The real crystal's pattern can be another.", "Spin–orbit coupling is added to the collinear state by second variation. In r²SCAN the spin moments within atomic spheres are Fe ±2.31, Ir ±0.11 μB.", "The spins lie in the plane at right angles to c. Along c they cost 1.22 meV per magnetic atom more, so K = −3.39 MJ/m³, to within about 0.07 from the k-points and how they are summed. The order has less symmetry than the crystal, and this is for the domain whose spins are reversed by the shortest step along [011] and kept by that along [110].", "In meV per magnetic atom, the energy along a less that along c is made of −1.20 from spin–orbit coupling in second variation with smearing, −0.01 from removing the smearing and −0.02 from the dipolar fields between the atoms (without a sample's shape). Half the change in each element's spin–orbit energy is Nb −0.03, Fe +0.25, Ir −1.27, Ga +0.03. That splits what two elements cause together equally between them, and would add up to the first part if second order were exact.", "Orbital moments are means over a site's atoms, projected on orthogonalised (Löwdin) atomic orbitals, in second variation, and positive where parallel to the atom's spin.", "The dipolar part is summed over the spin density of the run without spin–orbit coupling. It leaves out each atom's field on itself, taking an atom to be all the points that lie nearest to it.", "In its projected form, r²SCAN sees the spin density only along the direction that is being tested, so a tilt of the spins away from that direction has no exchange field.", "The finest k-mesh has 3,456 points. The directions' energies are summed on it by tetrahedra, which have no smearing but converge more slowly with the k-mesh. The density, the spin and orbital moments and the elements' shares have a Gaussian smearing of 0.1 eV. The PAW data and the cutoff, of 627 eV, are the defaults of the DFT code.", "The remaining notes are on the crystal's structure and ground state.", "In its magnetic order, a distortion strains the crystal by up to 1.9%, which is averaged out in the structure that is given."]}, "run_times": {"this_property": ["r²SCAN single point (8 atoms, 432 k-points, spin-polarised): 40 s on 4 vCPUs (Intel Xeon).", "NumPy and SciPy, dipolar sum over the spin density: 4 s on 4 vCPUs (Intel Xeon).", "r²SCAN single point with force-theorem magnetic anisotropy, continued from the converged state (8 atoms, 432 k-points, 3,456-point k-mesh for the non-self-consistent bands, spin-polarised): 6.6 min on 4 vCPUs (Intel Xeon).", "Together these used 29 vCPU-minutes."]}}